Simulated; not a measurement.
{"formula": "BaAl2O(BO3)2", "space_group": "R32", "property": "point defect", "of": {"defect": "Be on B's site"}, "method": {"name": "r²SCAN supercell at one k-point, searched from several starting structures in PBEsol, corrected for its size, and set against HSE06's band edges", "program": "VASP 6.6.1, with our DFT code for the band edges and the permittivity, and pydefect 0.10.1 for the correction", "known_error": "Twenty-four acceptors' levels were 0.26 eV from measured ones on average, and mostly too deep, and localised holes were up to 0.8 eV too deep; formation energies were 0.5 eV off for Schottky and Frenkel pairs, nearly all in halides, and a like calculation of neutral oxygen vacancies was 0.8 eV off."}, "notes": ["Charges from +1 to −1 were calculated, in a supercell of 48 atoms whose images lie 10.0 Å apart. There, at one mean-value k-point, away from Γ, VASP relaxed ten defect structures with PBEsol, and then, with r²SCAN, the best at each charge that the defect held. A relaxation stops, often at its first step in the second functional, once it is predicted to gain under 4 meV more in the first or 8 meV in the second, and that gain is counted. One that runs out of steps may have up to 50 meV left. The size correction (after Kumagai and Oba) uses a static permittivity of 4.9 to 6.2 by axis.", "The remaining notes are on the crystal's structure and ground state.", "The gap in r²SCAN is typically 20 to 30% too narrow, by our tests."], "caution": "Some of these results are doubtful; see the notes after them.", "structure": {"cell": {"a": 5.022, "c": 24.519}, "sites": [["Ba", "3a", 0, 0, 0], ["Al", "6c", 0, 0, 0.4315], ["B", "6c", 0, 0, 0.2632], ["O", "3b", 0, 0, 0.5], ["O", "18f", 0.0269, 0.5748, 0.9328]], "relaxed_in": "r²SCAN", "starting_structure": "a calculated one from the Materials Project"}, "values": {"host_band_gap_eV": 6.39, "stable_charges": [0, -1], "further_charges_may_be_stable": true, "transition_levels": [{"charges": "0/-1", "above_valence_band_eV": 2.19, "below_conduction_band_eV": 4.19, "kind": "hole localised at the defect"}], "formation_energy_with_fermi_level_at_valence_band_top_eV": {"0": 2.03, "-1": 4.22}, "formation_energy_with_fermi_level_in_mid_gap_eV": 1.03, "growth_for_these_energies": {"favours_the_defect": "most", "chemical_potentials_from_elements_at_0_K_eV": {"Be": -4.99, "B": -5.04}, "in_equilibrium_with": ["the phases into which the crystal would decompose, in its place", "O₂ gas at 1000 K and 1 bar", "solid Al₂O₃ from the Materials Project", "solid Ba₇Al₆₄O₁₀₃ from the Materials Project", "solid Ba₆Al₄(B₆O₁₃)(B₆O₁₄)(BO₃)₂", "solid BeAl₂O₄ from the Materials Project"]}, "unpaired_electrons": {"0": 1, "-1": 0}, "capture_of_a_carrier": {"charge_before": 0, "captures": "electron", "zero_phonon_line_eV": 4.19, "relaxation_energy_eV": 1.49, "mean_phonon_energy_meV": 74, "huang_rhys_factor": null, "classical_barrier_to_nonradiative_capture_eV": 1.23, "emission_peak_if_radiative_eV": 2.71, "emission_width_at_300_K_eV": 0.83}}, "ground_state": {"method": "r²SCAN", "program": "our DFT code", "energy_above_hull_meV_per_atom": 18, "magnetic_order": "none"}, "notes_on_the_results": {"notes": ["Aligned by the mean electrostatic potential, HSE06's valence-band top lies 0.82 eV below r²SCAN's, and its conduction-band bottom 0.31 eV above r²SCAN's, whose gap is 5.26 eV with the supercell's settings. Unless it is said below, a deep level stays put while those edges move, so its depth changes by that edge's shift.", "At the level (0/−1) the hole is localised on a single O (one with 1 Al, 2 Ba and 1 Be neighbours). Its energy is taken from the orbital that it empties, in the distorted cell with that orbital filled, since r²SCAN would spread it out, and moves with the valence-band top from r²SCAN to HSE06. It isn't known whether the defect can turn positive, since no starting structure put a second hole into the first one's distortion.", "At a charge of −1, it has 3 O at 1.51 Å, where B had 3 O at 1.37 Å. At a charge of 0 the defect has the localised hole. 74% of its orbital is on one O, with 14% on another O nearby. The first O's bond to Be, of 1.51 Å, lengthens by 0.02 Å, its bond to Al, of 1.72 Å, lengthens by 0.07 Å, and its 2 bonds to Ba, of 2.61 to 2.99 Å, lengthen by between 0.38 and 0.50 Å. The O moves 0.56 Å relative to those neighbours.", "These energies put the crystal 18 meV per atom above its competing phases of other formulas, which is within the functional's error, so it is taken as level with them, which narrows the chemical potentials' range or fixes them.", "At a charge of 0 the defect can capture an electron from the conduction-band bottom, which frees 4.19 eV. The atoms then move, by 5.4 amu^½ Å in mass-weighted distance, and give 1.49 eV to phonons, so the emission peaks at 2.71 eV. Of that relaxation, 0.57 eV is the correction for the cell's size, mostly for the ions' polarisation beyond it. The motion and its forces are only those within the cell. By the forces that set off that motion, the phonons' mean energy is 74 meV, and so the Huang–Rhys factor is 20. That makes the band 0.78 eV wide at half its height in the cold, and 0.83 eV at 300 K. The two states' parabolas cross 1.2 eV up, which is the classical barrier to capture without light. Any error in HSE06's gap passes into these energies. Stiff modes rule the phonons' mean energy, and far softer ones the atoms' motion, so that Huang–Rhys factor can't be trusted. The electron is taken from its band's edge, though by this method it first traps itself in this crystal, by perhaps 0.16 eV, which would lower the zero-phonon line by as much. In our tests in GaN, this method's emission peaks were 0.15 to 0.9 eV too low.", "By this method a hole also traps itself in the perfect crystal, by 1.17 eV, so no more than the rest of its depth binds it to the defect.", "O₂ is taken as no richer than at 1000 K and 1 bar, and all else is at 0 K. With the Fermi level less than 2.17 eV below the conduction-band bottom its energy is below zero, so it would form until it had pushed the Fermi level back.", "Only the nearest neighbours are listed, so longer bonds may be left out. HSE06 often makes so wide a gap too narrow, by a few tenths of an eV or, in the widest, by over 2 eV, so levels may lie further from one edge or both than is given, and one just inside the true gap may be missed. The edges' error also passes into the formation energies of charged states, and of those with a shallow or localised carrier."]}, "run_times": {"this_property": ["Our DFT code, r²SCAN single point (12 atoms, 64 k-points): 7 s on 4 vCPUs (AMD EPYC).", "Our DFT code, HSE06 single point with band energies (12 atoms, 32 k-points, bands at 1 k-point): 22 s on 16 vCPUs (AMD EPYC).", "Our DFT code, r²SCAN single point with band energies (12 atoms, 108 k-points, bands at 4 k-points): 10 s on 4 vCPUs (AMD EPYC).", "Our DFT code, r²SCAN DFPT Γ-point phonons, permittivity and Born charges with their ground state (12 atoms, 64 k-points, further k-points of its own for the field's response): 19 s on 16 vCPUs (AMD EPYC).", "pydefect, finite-size charge corrections, 15 runs: 2 to 4 s each on 4 vCPUs, summing to 39 s.", "Its runs, timed or not, include those on the perfect crystal, and any on an element, but not those behind its hull of competing phases."]}}